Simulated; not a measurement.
{"formula": "Mg7Zr", "space_group": "I4/mmm", "property": "magnetic ground state among collinear orders", "method": {"name": "r²SCAN", "program": "dft", "known_error": "On metals with no moment on V to Ni or in an f shell in our tests, it told rightly whether a magnet has a net moment or is an antiferromagnet in 4 of 7, gave moments to 7 of 18 that have no magnetic order, and made weak magnets' moments several times too large. Its competing phases and elements may have used any of our builds. Put on one zero, their energies agreed within 0.13 meV per atom in nine of ten, but about one magnetic run in fifty ended in another state."}, "notes": ["The moments are spins alone, and a site's is that within a sphere whose radius is about 0.4 of its atom's shortest bond."], "caution": "Some of these results are doubtful; see the notes after them.", "values": {"magnetic_order": "antiferromagnetic", "kind_of_order_is_decided_in_this_method": true, "net_moment_μB_per_formula_unit": 0.0, "site_moments_μB": {"Zr": [0.42, -0.42]}, "list_of_orders": [{"order": "the ground state's order (spins opposed in half of the Zr–Zr pairs at 4.54 Å and half at 9.22 Å)", "energy_meV_per_magnetic_atom": -13.6}, {"order": "parallel spins", "energy_meV_per_magnetic_atom": -6.3}, {"order": "no moments", "energy_meV_per_magnetic_atom": 0}]}, "structure": {"cell": {"a": 4.528, "c": 17.384}, "sites": [["Mg", "2a", 0, 0, 0], ["Mg", "4e", 0, 0, 0.2562], ["Mg", "8g", 0, 0.5, 0.1239], ["Zr", "2b", 0, 0, 0.5]], "relaxed_in": "r²SCAN", "starting_structure": "a calculated one from the Alexandria database"}, "ground_state": {"method": "r²SCAN", "program": "dft", "energy_above_hull_meV_per_atom": 17}, "notes_on_the_results": {"notes": ["By their coarse meshes of k-points, the list's energies can be several meV off.", "Learned potentials relaxed some other structures of this formula and put them higher, and DFT didn't calculate them, so one may still be lower.", "Spins are opposed in half of the Zr–Zr pairs at 4.53 Å and in all at 6.40 Å. The spins form alternating (101) layers, 4.4 Å apart. Only some starts reach its moments, and DFT often gives such a metal moments that the real one lacks, so this one's may not be real.", "This is the lowest state found from six collinear starts. The list's distances and energies, per Zr, are from rougher runs with fewer k-points, on the structure relaxed from parallel spins. With the two compared states relaxed and with the full k-points, this state lies 4.4 meV per Zr below the state without moments."]}}